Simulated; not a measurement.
{"film": "Mo2N", "face": "β-Mo₂N(001)", "precursor": "Mo((CH3)3CN)2(N(CH3)2)2", "co_reactants": ["H2", "NH3"], "about": "A calculated cycle of thermal atomic layer deposition (ALD), in growth on one face of the film itself, so it says nothing of nucleation on another material. Its values are calculated, and use a measurement only where they say so. The precursor and the process may never have been tried, and volatility wasn't calculated. * marks an adsorbed species, (g) a gas and (s) a solid. Formulas show which atoms are joined, and no multiple bonds.", "caveat": "In rev-vdW-DF2's tests of this slab with Cl, CO and an adatom, a finer k-mesh than the energies' moved an energy of adsorption by up to 0.03 eV (1.3%), a wider cell (where the site was the same) by 0.01 eV (0.4%), and more held layers by 0.01 eV (0.6%), where the percentages are of those energies' mean size. In rev-vdW-DF2 3.5% of the bulk crystal's phonon modes are imaginary, down to 125i cm⁻¹, so it may distort, though this slab didn't. By that functional's static energies this ending would take up more N wherever the film is stable, so a lone fragment here binds to a face that would probably be partly covered. Vibrations are taken on a rigid slab, so by the reduced mass the stretch of a bond to one of its N, other than H's, can be a quarter or more too low. The film is taken to be this form of the crystal, though it may grow in another, or be amorphous.", "series": ["Thermal ALD on β-Mo₂N(001) with H2 and then NH3, in which the metal's precursor changes", "Thermal ALD on β-Mo₂N(001) from Mo((CH3)3CN)2(N(CH3)2)2, in which the co-reactant changes", "Thermal ALD from Mo((CH3)3CN)2(N(CH3)2)2 and H2 and then NH3, in which the film or its face changes"], "conditions": "Mo((CH3)3CN)2(N(CH3)2)2 at 10 Pa for 2 s, then H2 at 100 Pa for 10 s, then NH3 at 100 Pa for 10 s, each followed by 5 s in vacuum.", "method": {"slab": "The slab was cut from the crystal at rev-vdW-DF2's lattice (a = 4.244, c = 7.987 Å), and is 10.3 Å thick, with its lowest 67% of atoms held and Mo and N outermost. In rev-vdW-DF2 it had the lowest surface energy of 12 endings with the film's own formula, of 8 low-index faces that aren't polar, each in its smallest cell.", "dft": "Plane-wave PAW DFT in our DFT code. Each adsorbed fragment and each step was calculated alone on a slab about 11 to 14 Å wide. Learned potentials proposed poses and paths, and rev-vdW-DF2 gave the structures and the adsorbates' harmonic vibrations. r²SCAN+rVV10, optB88-vdW and RPBE are single points on those. optB88-vdW is close kin to rev-vdW-DF2, so their agreement shows little. RPBE has no dispersion, and can leave a molecule unbound on those structures, which acts as a false barrier to its landing, so its kinetics means little for bulky precursors.", "network": "The steps were listed by rule: the loss of each ligand, the scissions of small fragments, chosen transfers of H and of ligands, and the ways to volatile products. A step outside that list may be faster. A metal complex or silane that any of our cycles doses is taken only in the pose in which it lands, even where a step makes it on the face. Some have a form that is lower by 0.2 to about 2 eV, so such a step can be far too slow. A larger ligand breaks down only by the one or two routes that a rough search with the learned potential PET-MAD found easiest, and takes H in one order. That choice matters: for one Ru precursor, adding other cycles' carbon fragments cut the growth 7 to 600 times, and the precursor's own deposition thousands of times. On a nitride the metal can also take one NH3, or a fragment of it, which may have fewer H as ligands leave. It keeps that while its other ligands leave in one assumed order. The metal and its N then join a nitride as at a kink, bare or with one adsorbed O, or in the further run with one halogen, and nitrides can grow in every run. No N bridges two adsorbed metal atoms, and the slab's own N can be bonded to, but leaves only by way of the solid. An amine or a hydrazine gives the metal N only by breaking on the face. For crowding, species with only N, H and the metal count as a co-reactant's, whichever reactant brought their N.", "rates": "Harmonic transition-state theory, on the adsorbates' own modes less a saddle's lowest, with those under 50 cm⁻¹ raised to that, and ideal gases with their full entropy. There's no tunnelling, and equivalent paths count once. Diffusion and a molecule's landing in its adsorbed state are assumed to have no barrier. An atom joins or leaves a solid, with no barrier, as a bare adatom. On a flat face a lone one usually lies well above the solid, so the last ligand may leave more easily at a real step or island. A metal atom can also do so with one of the face's O, as at a kink, and in a further run with one halogen. Either can give etching, which may or may not be real. Where DFT's layers of a compound film's own elements, or of Al or Zn, gather into islands, atoms also pass straight between those and the solids, which can speed etching as well as growth, though a step's values are a lone adatom's. Other atoms first have to leave theirs.", "simulation": "Our own mean-field rate equations, with 15 sites a nm² and nothing fitted to measurements, ran from the clean face for up to 100 cycles. Residues can go on building up for thousands, so even a growth that isn't marked as still changing may later fall, or stop. By-products never return, one with a metal, Si or B but no C or H leaves no faster than its vapour pressure in that functional allows (where it isn't also a reactant, and the calculated solids and 100 Pa of O2 can make it up; RPBE's is often many powers of ten above the others', and can give false etching), and the face keeps its structure. In a cycle, residues stay on top and block the face, and a solid that their chemical potentials favour is only noted. The precursor was also run by itself, on the steps that all its cycles on this face share, and once more with its metal's carbides, nitrides, oxides and phosphides free to grow and one atomic layer of the film within reach. Any carbon of its own can also become graphite, with no barrier, in a third such run, and in no other. In those three its own O, and its N except on a nitride, are crowded as its other fragments are. No other solid has a surface of its own, so the model can miss the growth of an oxide that ends a real window. The cycles ended sooner only where they repeated exactly, or were very slow to integrate. Any others are marked as still changing if their deposit varied by over 5% plus 0.005 atoms a nm² in the last 30, unless they swing. A swing's mean can depend on the time steps. The metal and each calculated compound of the film's two elements can grow, with no barrier to nucleation or to mixing, though a bare metal atom reaches a compound only through its pure solid, and one atomic layer of the earlier film can react in each cycle, or in the whole of a reactant's run by itself. Many windows rest on that depth. Bare foreign adatoms that are under 1e-20 a site name no solid, unless the face also holds islands of them, or bare carbon chains.", "crowding": "A fragment's binding weakens as in DFT's layers of it, or of one with the same two or more atoms other than H, and steeply beyond the densest, which a small cell can make too sharp for a large ligand. Any other, and NH3, is raised by the layer's spreading pressure times its van der Waals footprint, and if it's volatile by at most its binding. Any attraction in DFT's layers is left out, unless single atoms gather into islands. A gas with a calculated vapour pressure counts as volatile above 1e-4 Pa, a sharp switch that can itself start or stop the growth. Only this cycle's own layers lend their curves, so another cycle on this face may crowd the same fragment differently. A molecule that may lie on top of the layer takes almost no room, so one that evaporates slowly can pile up past a layer. A metal complex's saddle is raised as its reactants are, and any other by the mean of its two sides. There are no hydrogen bonds between unlike species, so NH3 and H2O are hindered too much. In 5678 of our rev-vdW-DF2 calculations of a fragment or a saddle in a layer of another, made after this rule was chosen, the mean rise was 0.52 eV, and 0.80 eV by this rule, whose mean error was 0.50 eV (77% of the rises' mean size). 40% of those layers were of O, CO, Cl or F, and 75% on pure metals. A full layer can jam, since a step's products need their whole size in it, which can give a false lack of growth. Growth can be very sensitive to those sizes: making one residue 7% smaller cut one cycle's a hundredfold, and giving fragments that differ only in H their own sizes, in place of one, moved some onsets by over 200 K, in several functionals alike. The model also assumes that H crowds only H, that bare metal atoms crowd only each other, that a co-reactant's own O, N, halogen, Si, B, Al or Zn species crowd only each other (but for O beside a halide or oxide precursor), and that all the rest crowd each other. In DFT's layers those groups do crowd each other. The assumption stands in for a real layer's defects and for reactions on top of it, so the groups' amounts can add up to more than a real face holds. One further run has a single group. Where a layer was calculated in two cells, and its lone fragment binds more strongly in the wider one than in the narrower, that gain is left out, as is any smaller repulsion."}, "checks_against_measurements": ["This model missed our pass mark against published processes (70% of each outcome right, and temperatures within 50 K, better than guessing their median and 75% in order). So did an earlier version, whose cases guided its changes. It ran at its own doses, on flat faces, and is fitted to no case, but wasn't built blind to any. Growth counted, self-limited or not, at any temperature that the paper tried, unless one foreign solid stayed favoured. The figures are rev-vdW-DF2's. Its new cases are too few for a pass. Of 6 processes that grew the metal, it grew it in 3, but all of those are just old cases with one more dose. In 6 that grew an oxide or a nitride, it grew no metal, but nothing else either. For 7 precursors, its temperatures of decomposition were a mean 219 K from the published ones (42% of the absolute temperature; +162 K with its sign), or 120 K (23%; +40 K) if their carbon can become graphite, against 85 K for guessing their median. Many of the published ones are only upper bounds, and one is disputed. On the old cases, which are no test of the changes, it grew the metal in 19 of the 24 that did (RPBE in 4, and rev-vdW-DF2 in 2 if every adsorbate crowds every other), and wrongly in 3 of the 11 that didn't. It was off by 78 K (16%; +58 K) in 18 lowest reported temperatures of growth, against 47 K for guessing, and by 267 K (50%; +255 K) in 8 of decomposition, or 126 K (24%; +37 K) with graphite, against 86 K. Temperatures outside 50 to 650 °C count as those ends, and without graphite 9 of the 15 precursors didn't decompose below 650 °C. Most of the processes that grew the metal burn the ligands of Ru, Rh or Ir, and none confirms the model's growth from a chloride, or of a silicide or an aluminide.", "The model also missed our pass mark on published processes for Co, Cu, Ni, Pt, W and four nitrides, with no silicide or aluminide among them. They were listed beforehand, but the model was then changed after runs on closely related cycles, and a few weren't calculated. In rev-vdW-DF2 it grew the metal in 13 of 15 that did (7 if every adsorbate crowds every other, and 4 in RPBE), though two of those were only a Cu precursor's own decomposition. The count stayed at 13 until more of nitrogen's steps were added, which made it 14, but that came after these results had been seen, so the gain is no test. It grew the metal in just 2 of 12 more that had been set aside as poorer tests. It grew a conducting nitride in 2 of 10 that did, and only from 450 °C. Of 28 that gave an oxide, another nitride or nothing, it wrongly grew the conductor in 11 (4 with that crowding), and nothing in 14. With O₂ or O₃ as the only co-reactant, all 12 processes of Co, Cu, Ni and W really gave oxides, but it gave the metal in 7. It was off by a mean 122 K (23% of the absolute temperature; +89 K with its sign) in 11 lowest reported temperatures of growth, most of all on the nitrides, against 79 K for guessing their median. In 11 temperatures of decomposition, many only bounds and none on Cu or Ni, it was off by 264 K (51%; +264 K), or 135 K (26%; +84 K) with graphite, against 66 K. Those figures count as 650 °C the 2 that didn't grow below that, and the 7 that didn't decompose (1 with graphite).", "Against the tabulated enthalpies of 26 whole reactions of 12 precursors (halides, carbonyls and RuO₄), for each molecule of precursor, the mean absolute error was 1.57 eV (47% of the mean size) in rev-vdW-DF2, 1.59 (47%) in r²SCAN+rVV10, 1.94 (57%) in optB88-vdW and 1.76 (52%) in RPBE. Every one was too far uphill in every method, so the methods' spread doesn't show this error. VASP repeated three of them in all but RPBE, and was a further 0.05 to 0.36 eV uphill (2% to 13% of the error). In rev-vdW-DF2, 93 differences between them of over 0.3 eV (5.1 on average) were 15% off, and 95% had the right sign. So rev-vdW-DF2 missed our pass mark (0.5 eV and 15%). For 3 that burn two precursors' ligands, the mean absolute error was 5.53 eV (8.9% of the mean size) in rev-vdW-DF2, 4.46 (7.1%) in r²SCAN+rVV10, 5.67 (9.1%) in optB88-vdW and 4.88 (7.8%) in RPBE. So rev-vdW-DF2 missed our pass mark (the same).", "Against 15 barriers of small molecules on Ru, Rh, Ir and NiAl, derived from measurements (three are those of functionals that match molecular beams, one of them RPBE), the mean absolute error was 0.41 eV (46% of the mean size) in rev-vdW-DF2, 0.50 (55%) in r²SCAN+rVV10, 0.35 (39%) in optB88-vdW and 0.16 (18%) in RPBE. On average rev-vdW-DF2 put the 7 from the gas 0.56 eV (77%) too low, the 5 splittings on the surface 0.29 eV (31%) too low and the 3 recombinations 0.28 eV (22%) too high. In rev-vdW-DF2, 29 differences between them of over 0.2 eV (0.87 on average) were 58% off, and 86% had the right sign. So rev-vdW-DF2 missed our pass mark (0.2 eV and 25%, with differences under 50% off and 85% right in sign). RPBE met it. Trends between faces are barely tested. No measured case had a halogen, a precursor or a large ligand, or was on Mo or a silicide.", "Against 9 binding energies of H, O and small molecules on Ru, Rh and Ir, derived from measurements, the mean absolute error was 0.33 eV (29% of the mean size) in rev-vdW-DF2, 0.49 (43%) in r²SCAN+rVV10, 0.33 (29%) in optB88-vdW and 0.29 (25%) in RPBE. In rev-vdW-DF2, all of them were too strong. RPBE's error is mostly that of NH₃ and two alkanes, which it binds too weakly or not at all. In rev-vdW-DF2, 7 differences between them of over 0.2 eV (0.61 on average) were 25% off, and 100% had the right sign. So rev-vdW-DF2 missed our pass mark (0.2 eV and 25%, with differences under 50% off and 85% right in sign). Trends between faces are barely tested. No measured case had a halogen, a precursor or a large ligand, or was on Mo or a compound."], "this_network": {"fragments": 122, "steps": {"with a saddle": 231, "with no saddle on their lowest proposed path": 5, "with an estimated top": 9, "left out for want of a value": 1}, "layers": 14, "left_out": ["Mo((CH3)3CN)2(N(CH3)2)(NH3)* → Mo((CH3)3CN)2(HN(CH3)2)(NH2)*"]}, "how_steps_are_given": "Each functional's list is the reaction energy and the barrier (electronic, in eV), and log10 of the rate constant per second at 200, 300 and 400 °C. All are for the bare face, and count from reactants that lie apart, so crowding changes them. A rate is the constant times each reactant's coverage, and a landing's is for one site at its dose's pressure. The bonds and the prefactor are rev-vdW-DF2's, and the prefactor goes with the electronic barrier at 300 °C. The lists of fastest steps rank only scissions, chosen transfers and desorption, and not additions or most other reverse steps, which may be faster.", "cycle": {"simulation": "rev-vdW-DF2's at 400 °C", "outcome": "self-limited growth, off the film's composition, with solid C favoured", "its last cycle's balance for each Mo atom, to two figures, without traces but with side reactions, which an endless supply of gas can make huge": "Mo((CH3)3CN)2(N(CH3)2)2(g) + 1.8 NH3(g) → MoN(s) + 2 CH3C(CH2)CH3(g) + 3.9 HCN(g) + 7.4 H2(g) + 0.46 N2(g) + 0.14 CH4(g)", "route": "One closed route along that cycle's net flows, for one unit of MoN. Others run beside it, so its net reaction needn't be the balance. On balance this route takes up no H2.", "net": {"reaction": "Mo((CH3)3CN)2(N(CH3)2)2(g) + NH3(g) → MoN(s) + 2 CH3C(CH2)CH3(g) + 4 HCN(g) + 13/2 H2(g)", "electronic energy, and free energy at 200, 300 and 400 °C with each gas at 1 bar, in eV": {"rev-vdW-DF2": [8.61, -0.13, -1.59, -3.05], "r²SCAN+rVV10": [9.57, 0.82, -0.63, -2.1], "optB88-vdW": [8.43, -0.32, -1.77, -3.24], "RPBE": [7.53, -1.21, -2.67, -4.13]}, "agreement": "The functionals agree on the sign at 300 °C, where they differ by up to 2.04 eV, or 123% of its mean size."}, "doses": [{"dose": "Mo((CH3)3CN)2(N(CH3)2)2", "sum": "Mo((CH3)3CN)2(N(CH3)2)2(g) + CN* → MoN(s) + 2 CH3C(CH2)CH3(g) + 3 HCN(g) + 11/2 H2(g) + 2 C* + N*", "steps": [{"step": "Mo((CH3)3CN)2(N(CH3)2)2(g) → Mo((CH3)3CN)2(N(CH3)2)2*", "rev-vdW-DF2": [-5.46, 0.0, 3.7, 3.6, 3.6], "r²SCAN+rVV10": [-6.24, 0.0, 3.7, 3.6, 3.6], "optB88-vdW": [-5.58, 0.0, 3.7, 3.6, 3.6], "RPBE": [-0.86, 0.0, 0.8, -0.7, -1.7]}, {"step": "Mo((CH3)3CN)2(N(CH3)2)2* → Mo((CH3)3CN)2(N(CH3)2)* + N(CH3)2*", "rev-vdW-DF2": [-0.13, 0.8, 5.7, 7.1, 8.1], "r²SCAN+rVV10": [-0.08, 0.83, 5.4, 6.8, 7.9], "optB88-vdW": [-0.1, 0.78, 5.9, 7.3, 8.2], "RPBE": [-0.64, 0.58, 8.0, 9.0, 9.7], "bonds_at_the_saddle": "Mo–N 3.65 Å", "log10_prefactor": 14.1}, {"step": "N(CH3)2* → CH3NCH2* + H*", "times": "2", "rev-vdW-DF2": [-0.66, 0.49, 8.9, 9.6, 10.0], "r²SCAN+rVV10": [-0.59, 0.54, 8.4, 9.1, 9.7], "optB88-vdW": [-0.51, 0.58, 8.0, 8.8, 9.3], "RPBE": [-0.36, 0.7, 6.7, 7.7, 8.4], "bonds_at_the_saddle": "C–H 1.48 Å", "log10_prefactor": 13.9}, {"step": "CH3NCH2* → CH3NCH* + H*", "times": "2", "rev-vdW-DF2": [-0.07, 0.37, 10.1, 10.6, 11.0], "r²SCAN+rVV10": [-0.01, 0.39, 9.8, 10.4, 10.8], "optB88-vdW": [-0.01, 0.38, 9.9, 10.5, 10.9], "RPBE": [0.0, 0.38, 9.9, 10.5, 10.9], "bonds_at_the_saddle": "C–H 1.74 Å", "log10_prefactor": 13.9}, {"step": "CH3NCH* → CH3NC* + H*", "times": "2", "rev-vdW-DF2": [0.0, 0.5, 9.0, 9.7, 10.3], "r²SCAN+rVV10": [0.07, 0.52, 8.8, 9.6, 10.2], "optB88-vdW": [0.11, 0.57, 8.2, 9.1, 9.8], "RPBE": [0.01, 0.49, 9.1, 9.8, 10.4], "bonds_at_the_saddle": "C–H 1.54 Å", "log10_prefactor": 14.2}, {"step": "CH3NC* → CN* + CH3*", "times": "2", "rev-vdW-DF2": [-0.23, 1.33, -0.1, 2.2, 3.9], "r²SCAN+rVV10": [-0.41, 1.33, -0.1, 2.2, 3.9], "optB88-vdW": [-0.26, 1.29, 0.3, 2.5, 4.1], "RPBE": [-0.08, 1.48, -1.6, 0.9, 2.8], "bonds_at_the_saddle": "N–C 1.95 Å", "log10_prefactor": 13.9}, {"step": "CH3* → CH2* + H*", "times": "2", "rev-vdW-DF2": [-0.22, 0.64, 7.4, 8.4, 9.1], "r²SCAN+rVV10": [-0.15, 0.72, 6.7, 7.8, 8.6], "optB88-vdW": [-0.08, 0.7, 6.9, 8.0, 8.7], "RPBE": [0.0, 0.76, 6.2, 7.4, 8.3], "bonds_at_the_saddle": "C–H 1.70 Å", "log10_prefactor": 14.1}, {"step": "CH2* → CH* + H*", "times": "2", "rev-vdW-DF2": [-0.59, 0.08, 12.5, 12.6, 12.6], "r²SCAN+rVV10": [-0.54, 0.08, 12.5, 12.6, 12.6], "optB88-vdW": [-0.54, 0.1, 12.3, 12.4, 12.5], "RPBE": [-0.53, 0.08, 12.5, 12.5, 12.6], "bonds_at_the_saddle": "C–H 1.48 Å", "log10_prefactor": 13.3}, {"step": "CH* → C* + H*", "times": "2", "rev-vdW-DF2": [-0.25, 0.51, 8.4, 9.2, 9.8], "r²SCAN+rVV10": [-0.2, 0.53, 8.3, 9.1, 9.7], "optB88-vdW": [-0.16, 0.57, 7.8, 8.7, 9.3], "RPBE": [-0.09, 0.61, 7.4, 8.4, 9.1], "bonds_at_the_saddle": "C–H 1.51 Å", "log10_prefactor": 13.8}, {"step": "CN* + H* → HCN*", "times": "3", "rev-vdW-DF2": [0.22, 0.49, 7.1, 8.1, 8.7], "r²SCAN+rVV10": [0.22, 0.46, 7.4, 8.3, 9.0], "optB88-vdW": [0.14, 0.46, 7.4, 8.3, 9.0], "RPBE": [0.16, 0.44, 7.6, 8.5, 9.1], "bonds_at_the_saddle": "C–H 1.55 Å", "log10_prefactor": 12.4}, {"step": "HCN* → HCN(g)", "times": "3", "rev-vdW-DF2": [2.39, 2.39, -8.5, -4.1, -1.0], "r²SCAN+rVV10": [2.56, 2.56, -10.2, -5.5, -2.2], "optB88-vdW": [2.3, 2.3, -7.4, -3.2, -0.3], "RPBE": [1.51, 1.51, 0.9, 3.7, 5.6], "log10_prefactor": 17.0}, {"step": "2 H* → H2*", "times": "11/2", "rev-vdW-DF2": [0.37, 0.56, 6.6, 7.8, 8.6], "r²SCAN+rVV10": [0.29, 0.45, 7.8, 8.8, 9.4], "optB88-vdW": [0.26, 0.44, 7.8, 8.8, 9.4], "RPBE": [0.26, 0.42, 8.0, 8.9, 9.6], "bonds_at_the_saddle": "H–H 1.35 Å", "log10_prefactor": 12.7}, {"step": "H2* → H2(g)", "times": "11/2", "rev-vdW-DF2": [0.58, 0.58, 9.6, 10.5, 11.2], "r²SCAN+rVV10": [0.69, 0.69, 8.4, 9.5, 10.3], "optB88-vdW": [0.55, 0.55, 9.9, 10.7, 11.3], "RPBE": [0.33, 0.33, 12.3, 12.7, 13.0], "log10_prefactor": 15.6}, {"step": "Mo((CH3)3CN)2(N(CH3)2)N* → Mo((CH3)3CN)2N* + N(CH3)2*", "rev-vdW-DF2": [0.41, 0.74, 5.9, 7.3, 8.2], "r²SCAN+rVV10": [0.44, 0.77, 5.6, 7.0, 8.0], "optB88-vdW": [0.48, 0.74, 6.0, 7.3, 8.2], "RPBE": [0.13, 0.57, 7.7, 8.7, 9.5], "bonds_at_the_saddle": "Mo–N 3.43 Å", "log10_prefactor": 13.8}, {"step": "Mo((CH3)3CN)2N* → Mo((CH3)3CN)N* + (CH3)3CN*", "rev-vdW-DF2": [0.18, 0.89, 3.4, 5.0, 6.1], "r²SCAN+rVV10": [0.36, 1.0, 2.2, 4.0, 5.2], "optB88-vdW": [0.2, 0.87, 3.6, 5.1, 6.2], "RPBE": [0.25, 1.19, 0.1, 2.3, 3.8], "bonds_at_the_saddle": "Mo–N 2.76 Å", "log10_prefactor": 12.8}, {"step": "Mo((CH3)3CN)N* → MoN* + (CH3)3CN*", "rev-vdW-DF2": [0.44, 0.93, 2.7, 4.4, 5.6], "r²SCAN+rVV10": [0.65, 0.97, 2.3, 4.1, 5.3], "optB88-vdW": [0.46, 0.94, 2.6, 4.3, 5.5], "RPBE": [0.77, 1.3, -1.2, 1.1, 2.8], "bonds_at_the_saddle": "Mo–N 2.56 Å", "log10_prefactor": 12.6}, {"step": "(CH3)3CN* → CH3C(CH2)(CH3)N* + H*", "times": "2", "rev-vdW-DF2": [-0.08, 0.8, 5.5, 6.8, 7.7], "r²SCAN+rVV10": [-0.05, 0.85, 5.0, 6.3, 7.3], "optB88-vdW": [0.02, 0.88, 4.7, 6.1, 7.1], "RPBE": [0.13, 0.95, 3.9, 5.4, 6.5], "bonds_at_the_saddle": "C–H 1.50 Å", "log10_prefactor": 13.8}, {"step": "CH3C(CH2)(CH3)N* → CH3C(CH2)CH3* + N*", "times": "2", "rev-vdW-DF2": [-0.37, 0.82, 5.5, 7.0, 8.1], "r²SCAN+rVV10": [-0.46, 0.89, 4.8, 6.5, 7.6], "optB88-vdW": [-0.38, 0.78, 6.0, 7.4, 8.4], "RPBE": [-0.25, 0.74, 6.4, 7.7, 8.7], "bonds_at_the_saddle": "C–N 2.22 Å", "log10_prefactor": 14.3}, {"step": "Mo((CH3)3CN)2(N(CH3)2)* + N* → Mo((CH3)3CN)2(N(CH3)2)N*", "rev-vdW-DF2": [0.17, 1.15, 0.3, 2.4, 3.9], "r²SCAN+rVV10": [-0.02, 1.0, 1.8, 3.7, 5.0], "optB88-vdW": [0.1, 1.04, 1.4, 3.3, 4.7], "RPBE": [0.18, 1.0, 1.8, 3.7, 5.0], "bonds_at_the_saddle": "Mo–N 3.30 Å", "log10_prefactor": 12.5}, {"step": "CH3C(CH2)CH3* → CH3C(CH2)CH3(g)", "times": "2", "rev-vdW-DF2": [1.43, 1.43, 2.5, 5.1, 6.9], "r²SCAN+rVV10": [1.68, 1.68, -0.2, 2.9, 5.0], "optB88-vdW": [1.44, 1.44, 2.4, 5.0, 6.8], "RPBE": [0.12, 0.12, 13.0, 13.1, 13.1], "log10_prefactor": 17.7}, {"step": "MoN* → MoN(s), as at a kink, with no saddle by assumption", "reaction_energy_eV": {"rev-vdW-DF2": -1.64, "r²SCAN+rVV10": -1.71, "optB88-vdW": -1.57, "RPBE": -1.44}}]}, {"dose": "H2", "sum": "1/2 H2(g) + C* + N* → HCN(g)", "steps": [{"step": "H2(g) → H2*", "times": "1/2", "rev-vdW-DF2": [-0.58, 0.0, 5.8, 5.7, 5.7], "r²SCAN+rVV10": [-0.69, 0.0, 5.8, 5.7, 5.7], "optB88-vdW": [-0.55, 0.0, 5.8, 5.7, 5.7], "RPBE": [-0.33, 0.0, 5.8, 5.7, 5.7]}, {"step": "H2* → 2 H*", "times": "1/2", "rev-vdW-DF2": [-0.37, 0.18, 12.2, 12.4, 12.6], "r²SCAN+rVV10": [-0.29, 0.15, 12.5, 12.7, 12.8], "optB88-vdW": [-0.26, 0.19, 12.2, 12.4, 12.6], "RPBE": [-0.26, 0.17, 12.4, 12.6, 12.7], "bonds_at_the_saddle": "H–H 1.35 Å", "log10_prefactor": 14.0}, {"step": "H* + N* → NH*", "rev-vdW-DF2": [0.07, 1.16, 0.3, 2.5, 4.0], "r²SCAN+rVV10": [0.04, 1.14, 0.5, 2.7, 4.2], "optB88-vdW": [0.01, 1.13, 0.5, 2.7, 4.2], "RPBE": [-0.01, 1.11, 0.8, 2.9, 4.4], "bonds_at_the_saddle": "N–H 1.45 Å", "log10_prefactor": 12.7}, {"step": "NH* + H* → NH2*", "rev-vdW-DF2": [0.28, 1.38, -2.3, 0.4, 2.2], "r²SCAN+rVV10": [0.14, 1.38, -2.2, 0.4, 2.3], "optB88-vdW": [0.21, 1.35, -2.0, 0.6, 2.4], "RPBE": [0.09, 1.34, -1.8, 0.8, 2.6], "bonds_at_the_saddle": "N–H 1.34 Å", "log10_prefactor": 12.5}, {"step": "NH2* + C* → CNH2*", "rev-vdW-DF2": [0.89, 1.48, -2.3, 0.5, 2.4], "r²SCAN+rVV10": [0.96, 1.55, -3.0, -0.1, 1.8], "optB88-vdW": [0.92, 1.49, -2.4, 0.3, 2.2], "RPBE": [0.81, 1.37, -1.2, 1.4, 3.1], "bonds_at_the_saddle": "C–N 2.00 Å", "log10_prefactor": 13.4}, {"step": "CNH2* → CNH* + H*", "rev-vdW-DF2": [0.0, 1.33, 1.0, 3.2, 4.8], "r²SCAN+rVV10": [0.02, 1.36, 0.7, 3.0, 4.5], "optB88-vdW": [0.04, 1.33, 1.0, 3.2, 4.8], "RPBE": [0.13, 1.29, 1.4, 3.6, 5.0], "bonds_at_the_saddle": "N–H 1.52 Å", "log10_prefactor": 14.9}, {"step": "CNH* → CN* + H*", "rev-vdW-DF2": [-0.26, 0.84, 5.7, 7.0, 8.0], "r²SCAN+rVV10": [-0.29, 0.85, 5.6, 7.0, 7.9], "optB88-vdW": [-0.24, 0.83, 5.7, 7.1, 8.0], "RPBE": [-0.19, 0.85, 5.5, 6.9, 7.9], "bonds_at_the_saddle": "N–H 1.50 Å", "log10_prefactor": 14.4}, {"step": "CN* + H* → HCN*", "values": "as above"}, {"step": "HCN* → HCN(g)", "values": "as above"}]}, {"dose": "NH3", "sum": "NH3(g) + C* → 3/2 H2(g) + CN*", "steps": [{"step": "NH3(g) → NH3*", "rev-vdW-DF2": [-1.28, 0.0, 5.3, 5.2, 5.2], "r²SCAN+rVV10": [-1.35, 0.0, 5.3, 5.2, 5.2], "optB88-vdW": [-1.3, 0.0, 5.3, 5.2, 5.2], "RPBE": [-0.73, 0.0, 5.3, 5.2, 5.2]}, {"step": "NH3* → NH2* + H*", "rev-vdW-DF2": [-0.25, 1.12, 2.8, 4.5, 5.7], "r²SCAN+rVV10": [-0.26, 1.17, 2.3, 4.1, 5.3], "optB88-vdW": [-0.2, 1.15, 2.4, 4.2, 5.4], "RPBE": [-0.05, 1.24, 1.5, 3.4, 4.8], "bonds_at_the_saddle": "N–H 1.48 Å", "log10_prefactor": 14.3}, {"step": "NH2* + C* → CNH2*", "values": "as above"}, {"step": "CNH2* → CNH* + H*", "values": "as above"}, {"step": "CNH* → CN* + H*", "values": "as above"}, {"step": "2 H* → H2*", "times": "3/2", "values": "as above"}, {"step": "H2* → H2(g)", "times": "3/2", "values": "as above"}]}]}, "competing_reactions": {"fastest_steps_of_each_reactant_and_ligand": {"Mo((CH3)3CN)2(N(CH3)2)2*": [{"step": "Mo((CH3)3CN)2(N(CH3)2)2* → Mo((CH3)3CN)2(N(CH3)2)* + N(CH3)2*", "values": "as above"}, {"step": "Mo((CH3)3CN)2(N(CH3)2)2* → Mo(CH3C(CH2)(CH3)N)((CH3)3CN)(N(CH3)2)2* + H*", "rev-vdW-DF2": [-0.19, 0.73, 5.7, 6.8, 7.6], "r²SCAN+rVV10": [-0.18, 0.77, 5.2, 6.4, 7.2], "optB88-vdW": [-0.13, 0.82, 4.8, 6.0, 6.9], "RPBE": [0.02, 0.96, 3.2, 4.7, 5.8], "bonds_at_the_saddle": "C–H 1.55 Å", "log10_prefactor": 13.2}, {"step": "Mo((CH3)3CN)2(N(CH3)2)2* → Mo((CH3)3CN)2(CH3NCH2)(N(CH3)2)* + H*", "rev-vdW-DF2": [-0.1, 0.81, 5.5, 6.7, 7.6], "r²SCAN+rVV10": [-0.1, 0.85, 5.0, 6.4, 7.3], "optB88-vdW": [-0.02, 0.89, 4.6, 6.0, 7.0], "RPBE": [0.1, 0.98, 3.6, 5.2, 6.3], "bonds_at_the_saddle": "C–H 1.64 Å", "log10_prefactor": 13.8}, {"step": "Mo((CH3)3CN)2(N(CH3)2)2* → Mo((CH3)3CN)2(N(CH3)2)2(g)", "rev-vdW-DF2": [5.46, 5.46, -33.1, -23.0, -15.9], "r²SCAN+rVV10": [6.24, 6.24, -41.4, -29.8, -21.8], "optB88-vdW": [5.58, 5.58, -34.4, -24.1, -16.9], "RPBE": [0.86, 0.86, 13.0, 13.1, 13.1], "log10_prefactor": 25.0}], "H2*": [{"step": "H2* → 2 H*", "values": "as above"}, {"step": "H2* → H2(g)", "values": "as above"}], "NH3*": [{"step": "N(CH3)2* + NH3* → HN(CH3)2* + NH2*", "rev-vdW-DF2": [-0.19, 0.15, 11.6, 11.7, 11.7], "r²SCAN+rVV10": [-0.19, 0.11, 12.0, 12.0, 12.0], "optB88-vdW": [-0.2, 0.16, 11.6, 11.6, 11.6], "RPBE": [-0.23, 0.07, 12.4, 12.3, 12.3], "bonds_at_the_saddle": "N–H 1.30 Å, N–H 1.30 Å", "log10_prefactor": 13.0}, {"step": "NH3* + NH* → 2 NH2*", "rev-vdW-DF2": [0.03, 0.74, 5.2, 6.3, 7.1], "r²SCAN+rVV10": [-0.11, 0.61, 6.5, 7.4, 8.0], "optB88-vdW": [0.01, 0.73, 5.3, 6.4, 7.2], "RPBE": [0.04, 0.69, 5.6, 6.7, 7.4], "bonds_at_the_saddle": "N–H 1.39 Å, N–H 1.22 Å", "log10_prefactor": 12.8}, {"step": "NH3* + N* → NH2* + NH*", "rev-vdW-DF2": [-0.19, 0.85, 4.3, 5.6, 6.5], "r²SCAN+rVV10": [-0.21, 0.8, 4.8, 6.0, 6.9], "optB88-vdW": [-0.2, 0.87, 4.0, 5.3, 6.3], "RPBE": [-0.06, 0.88, 3.9, 5.3, 6.2], "bonds_at_the_saddle": "N–H 1.20 Å, N–H 1.45 Å", "log10_prefactor": 13.0}, {"step": "NH3* → NH3(g)", "rev-vdW-DF2": [1.28, 1.28, 2.6, 4.8, 6.3], "r²SCAN+rVV10": [1.35, 1.35, 1.9, 4.2, 5.7], "optB88-vdW": [1.3, 1.3, 2.5, 4.7, 6.2], "RPBE": [0.73, 0.73, 8.5, 9.7, 10.4], "log10_prefactor": 16.1}, {"step": "NH3* → NH2* + H*", "values": "as above"}], "(CH3)3CN*": [{"step": "(CH3)3CN* → CH3C(CH2)(CH3)N* + H*", "values": "as above"}], "N(CH3)2*": [{"step": "N(CH3)2* + NH3* → HN(CH3)2* + NH2*", "values": "as above"}, {"step": "N(CH3)2* → CH3NCH2* + H*", "values": "as above"}]}, "the_precursor_alone": {"about": "One dose and purge of the precursor on the clean face at 400 °C, in rev-vdW-DF2's simulation.", "gases_given_off_less_taken_up_per_nm2": {"H2(g)": 16, "CH3C(CH2)CH3(g)": 5.2, "HCN(g)": 5.2, "Mo((CH3)3CN)2(N(CH3)2)2(g)": -2.6}, "left_on_each_nm2": {"N*": 5.6, "C*": 5.2, "CN*": 0.071}, "one_of_its_routes": "Mo((CH3)3CN)2(N(CH3)2)2(g) → 1/2 Mo2N(s) + 2 CH3C(CH2)CH3(g) + 2 HCN(g) + 6 H2(g) + 2 C* + 3/2 N*", "steps": [{"step": "Mo((CH3)3CN)2(N(CH3)2)2(g) → Mo((CH3)3CN)2(N(CH3)2)2*", "values": "as above"}, {"step": "Mo((CH3)3CN)2(N(CH3)2)2* → Mo((CH3)3CN)2(N(CH3)2)* + N(CH3)2*", "values": "as above"}, {"step": "Mo((CH3)3CN)2(N(CH3)2)* → Mo((CH3)3CN)2* + N(CH3)2*", "rev-vdW-DF2": [-0.1, 0.7, 6.7, 7.9, 8.8], "r²SCAN+rVV10": [-0.11, 0.75, 6.2, 7.6, 8.5], "optB88-vdW": [-0.06, 0.66, 7.1, 8.3, 9.1], "RPBE": [-0.28, 0.59, 7.9, 8.9, 9.6], "bonds_at_the_saddle": "Mo–N 3.39 Å", "log10_prefactor": 14.1}, {"step": "Mo((CH3)3CN)2* → Mo(CH3C(CH2)(CH3)N)((CH3)3CN)* + H*", "rev-vdW-DF2": [0.0, 0.84, 5.1, 6.4, 7.4], "r²SCAN+rVV10": [0.04, 0.93, 4.2, 5.6, 6.7], "optB88-vdW": [0.06, 0.9, 4.5, 5.9, 6.9], "RPBE": [0.2, 1.0, 3.5, 5.1, 6.2], "bonds_at_the_saddle": "C–H 1.61 Å", "log10_prefactor": 13.8}, {"step": "Mo(CH3C(CH2)(CH3)N)((CH3)3CN)* → Mo((CH3)3CN)* + CH3C(CH2)(CH3)N*", "rev-vdW-DF2": [1.12, 1.52, -2.9, -0.2, 1.8], "r²SCAN+rVV10": [1.35, 1.64, -4.2, -1.2, 1.0], "optB88-vdW": [1.19, 1.55, -3.2, -0.4, 1.6], "RPBE": [1.27, 1.7, -4.9, -1.7, 0.5], "bonds_at_the_saddle": "Mo–N 2.79 Å", "log10_prefactor": 13.2}, {"step": "Mo((CH3)3CN)* → Mo(CH3C(CH2)(CH3)N)* + H*", "rev-vdW-DF2": [0.04, 0.85, 4.7, 6.0, 7.0], "r²SCAN+rVV10": [0.05, 0.92, 3.9, 5.4, 6.4], "optB88-vdW": [0.1, 0.91, 4.1, 5.5, 6.5], "RPBE": [0.31, 1.07, 2.4, 4.1, 5.3], "bonds_at_the_saddle": "C–H 1.60 Å", "log10_prefactor": 13.5}, {"step": "Mo(CH3C(CH2)(CH3)N)* → Mo* + CH3C(CH2)(CH3)N*", "rev-vdW-DF2": [0.23, 1.02, 2.3, 4.2, 5.5], "r²SCAN+rVV10": [0.43, 1.08, 1.6, 3.7, 5.1], "optB88-vdW": [0.26, 0.96, 2.9, 4.7, 5.9], "RPBE": [0.43, 0.86, 3.9, 5.5, 6.7], "bonds_at_the_saddle": "Mo–N 2.79 Å", "log10_prefactor": 13.1}, {"step": "CH3C(CH2)(CH3)N* → CH3C(CH2)CH3* + N*", "times": "2", "values": "as above"}, {"step": "CH3C(CH2)CH3* → CH3C(CH2)CH3(g)", "times": "2", "values": "as above"}, {"step": "N(CH3)2* → CH3NCH2* + H*", "times": "2", "values": "as above"}, {"step": "CH3NCH2* → CH3NCH* + H*", "times": "2", "values": "as above"}, {"step": "CH3NCH* → CH3NC* + H*", "times": "2", "values": "as above"}, {"step": "CH3NC* → CN* + CH3*", "times": "2", "values": "as above"}, {"step": "CH3* → CH2* + H*", "times": "2", "values": "as above"}, {"step": "CH2* → CH* + H*", "times": "2", "values": "as above"}, {"step": "CH* → C* + H*", "times": "2", "values": "as above"}, {"step": "CN* + H* → HCN*", "times": "2", "values": "as above"}, {"step": "HCN* → HCN(g)", "times": "2", "values": "as above"}, {"step": "2 H* → H2*", "times": "6", "values": "as above"}, {"step": "H2* → H2(g)", "times": "6", "values": "as above"}, {"step": "Mo* → Mo(s)", "reaction_energy_eV": {"rev-vdW-DF2": -2.04, "r²SCAN+rVV10": -2.27, "optB88-vdW": -1.96, "RPBE": -2.14}}, {"step": "2 Mo(s) + N* → Mo2N(s)", "times": "1/2", "reaction_energy_eV": {"rev-vdW-DF2": 0.17, "r²SCAN+rVV10": 0.2, "optB88-vdW": 0.15, "RPBE": 0.36}}]}, "by_thermodynamics": {"about": "Each reactant's most favourable overall reaction by itself or with the film, whatever its rate, among the calculated solids and this network's gases, by rev-vdW-DF2's free energy at 300 °C.", "Mo((CH3)3CN)2(N(CH3)2)2": {"reaction": "27 Mo2N(s) + Mo((CH3)3CN)2(N(CH3)2)2(g) → 12 Mo2C(s) + 31 MoN(s) + 15 H2(g)", "electronic energy, and free energy at 200, 300 and 400 °C with each gas at 1 bar, in eV": {"rev-vdW-DF2": [-6.2, -15.53, -16.76, -17.99], "r²SCAN+rVV10": [-5.77, -15.1, -16.34, -17.57], "optB88-vdW": [-5.97, -15.3, -16.53, -17.77], "RPBE": [-1.0, -10.33, -11.56, -12.79]}, "agreement": "The functionals agree on the sign at 300 °C, where they differ by up to 5.20 eV, or 34% of its mean size."}, "H2": "none", "NH3": {"reaction": "Mo2N(s) + NH3(g) → 2 MoN(s) + 3/2 H2(g)", "electronic energy, and free energy at 200, 300 and 400 °C with each gas at 1 bar, in eV": {"rev-vdW-DF2": [-0.3, -0.66, -0.67, -0.69], "r²SCAN+rVV10": [-0.24, -0.6, -0.61, -0.63], "optB88-vdW": [-0.39, -0.75, -0.76, -0.78], "RPBE": [0.36, 0.0, -0.01, -0.03]}, "agreement": "The functionals agree on the sign at 300 °C, where they differ by up to 0.75 eV, or 146% of its mean size."}}, "decomposition_in_the_gas": {"method": "Single points in Gaussian bases in our DFT code, on PBE0-D3(BJ) structures, for the single steps that a search with the learned potential OrbMol-v2 found likeliest. Saddles have transition-state theory's rates, and bonds that break without one a ceiling, from rejoining at every collision. The rates are for 10 Pa of the vapour in 100 Pa of N2, and are forward ones alone, so less is lost where the products rejoin. Surfaces, chains and routes of several steps aren't counted, and can be far faster. Against 5 measured rates of silanes' and aluminium alkyls' eliminations at high pressure, the rates were off by a mean factor of 18.1 in ωB97M-V, 19.8 in PBE0-D3(BJ) and 86.0 in r²SCAN-D4. As free-energy barriers, in ωB97M-V, 8 differences between them of over 0.2 eV (0.68 on average) were 29% off, and 100% had the right sign. So ωB97M-V missed our pass mark (tenfold, with differences under 50% off and 85% right in sign). No transition metal's rate was checked, nor the slowing at low pressure. These rates aren't in the simulation.", "Mo((CH3)3CN)2(N(CH3)2)2": {"fastest_at_400_°C": "Mo((CH3)3CN)2(N(CH3)2)2 → Mo(CH3C(CH3)N)((CH3)3CN)(N(CH3)2)2 + CH3", "log10 of a ceiling on the calculated channels' forward rate per second at 200, 300 and 400 °C": {"ωB97M-V": [-6.4, -2.9, 0.1], "PBE0-D3(BJ)": [-5.2, -2.0, 0.5], "r²SCAN-D4": [-5.2, -1.6, 1.5], "ωB97M(2)": [-6.3, -3.0, -0.6]}}, "H2": {"fastest_at_400_°C": "H2 → 2 H", "log10 of a ceiling on the calculated channels' forward rate per second at 200, 300 and 400 °C": {"ωB97M-V": [-39.8, -31.6, -25.8], "PBE0-D3(BJ)": [-38.0, -30.1, -24.5], "r²SCAN-D4": [-39.4, -31.3, -25.6], "ωB97M(2)": [-39.8, -31.6, -25.8], "CCSD(T)": [-40.2, -31.9, -26.1]}}, "NH3": {"fastest_at_400_°C": "NH3 → NH2 + H", "log10 of a ceiling on the calculated channels' forward rate per second at 200, 300 and 400 °C": {"ωB97M-V": [-38.2, -29.6, -23.6], "PBE0-D3(BJ)": [-36.8, -28.6, -22.7], "r²SCAN-D4": [-36.3, -28.1, -22.3], "ωB97M(2)": [-38.4, -29.8, -23.8], "CCSD(T)": [-37.9, -29.4, -23.5]}}}}, "simulated_growth": {"about": "Simulated every 25 °C. Growth is the metal's atoms a nm² in the last cycle, and counts from 0.15. It's unlimited, as in chemical vapour deposition, if it's over 30 or if a dose of the precursor by itself still deposits over a quarter as much after 200 to 1,900 s of it, on the shared steps, which lack any traps or routes that this cycle's add. That deposit may then still be changing, by tenfold or more. What one reactant deposits otherwise is named at about that share, and etching is a net loss of the metal. Such rates assume an endless supply of gas. Self-limited growth needn't be saturated, since the cycle may clear the residues that stop a reactant by itself. A window is where growth is self-limited, the metal's share of the deposit is within 9 at.% of the film's, the precursor doesn't go on depositing with its residues, and no foreign solid is named. One is named only if it's favoured at the end of every dose (in unlimited growth, of the precursor's), among the elements and the incomplete set of compounds, nearly all binary, that were calculated. The face also has to hold over one atom a nm² of each of its foreign elements, even if only in whole ligands, so a solid may be favoured within a window too. Of several, the one that gains most for each of its atoms is named, though another may be more stable. Wherever growth passed those tests as self-limited, up to five cycles were also run with the precursor's dose 100 times as long, and likewise with that of any co-reactant with Al or Zn. The precursor's part of a deposit is its metal, and that co-reactant's is all the rest. Unless that part was then under 4.5 atoms a nm², or under 7.5 times the usual growth, whole runs followed with the dose 10 and 100 times as long, and one that swings gives its mean. A rise from one length to the next is steep if each usual dose's length adds over 0.15 atoms a nm², and over a quarter of the usual growth. Growth doesn't count as self-limited where that part passes 45 atoms a nm² (80 for the precursor on a metal, with a co-reactant of Si or B, or with one of Al or Zn where the precursor alone deposits under 0.15) with or after a steep rise, even if it then levels off. Where the hundredfold dose gave under 45, but over 13.5 and over 22.5 times the usual growth, a dose 1,000 times as long was run too, which counts only if its own rise is steep. All those runs start from the clean face, which a longer dose can poison sooner, so a rise can be missed. The amounts are given up to 400 °C, and not for the further runs. All four functionals put every checked deposition from a halide, a carbonyl or RuO4 too far uphill, by about half of its enthalpy's mean size, so a lack of growth, or etching, may be false even where they agree.", "doubt": "On a nitride the model has only some of the states through which a real cycle may run, and the metal has to lose its halogens and organic ligands before it joins the film. That can decide the outcome, so a lack of growth may be false. In rev-vdW-DF2 a deposit of another composition grows at 400 to 650 °C, which doesn't count as the film. At 400 °C the solids gain 1.0 N for each Mo. The precursor's carbon has no sink in the model's main runs, so any that stays shuts the face, and limits the growth by assumption. A lack of deposition by the precursor alone, or a window's upper end, is therefore no sign that it's stable. In the other limit, if its carbon can also become graphite with no barrier, which may be too easy, the precursor alone first goes on depositing at 425 °C in rev-vdW-DF2. Only bare C atoms and chains become graphite, so any other fragments can jam the face, and delay that by over 100 K. Near or below the simulated amounts of C* and N*, DFT's layers rebuild the face or react, so their saturation is unsure, and a real face may go on reacting.", "rev-vdW-DF2": {"outcomes": {"50 to 75 °C": "no growth of Mo2N, with solid C favoured", "100 °C": "no growth of Mo2N", "125 to 375 °C": "no growth of Mo2N, with solid C favoured", "400 to 425 °C": "self-limited growth, off the film's composition, with solid C favoured", "450 to 650 °C": "self-limited growth, off the film's composition"}, "°C": [100, 150, 200, 250, 300, 350, 400], "Mo in a cycle": [0, 0, 0, 0, 0, 0.047, 0.29], "N in a cycle": [0, 0, 0, 0, 0, 0.047, 0.29], "Mo from the precursor alone, with no sink for its carbon": [0, 0, 0, 0, 0.027, 0, 0], "Mo from the precursor alone, if its residues can form solids, and its carbon graphite, with no barrier": [0, 0, 0, 0, 0, 0.0085, 0.11], "still_changing_in_the_last_cycle": "50 °C", "C left in broken ligands by its first dose": [8.2, 8.1, 8.1, 8.1, 7.2, 5.0, 5.4], "at_375_°C_where_the_cycles_give_no_growth": {"left_on_each_nm2": {"N*": 11, "C*": 3.7, "Mo((CH3)3CN)N*": 0.57, "CN*": 0.17}, "most_limiting_step": "2 N* → N2*, in the dose and purge of NH3. Its barrier on the bare face is 2.63 eV. Made ten times faster both ways, it raises the growth a few cycles later from 0.13 to 0.33, the most of 33 tried that pile up no residue. Over the last 20 of 200 more cycles the mean growth is 0.3 with that haste, and 0.13 without."}}, "r²SCAN+rVV10": {"outcomes": {"50 °C": "no growth of Mo2N, with solid MoC favoured", "75 to 100 °C": "no growth of Mo2N", "125 °C": "no growth of Mo2N, with solid C favoured", "150 °C": "no growth of Mo2N", "175 °C": "no growth of Mo2N, with solid C favoured", "200 to 375 °C": "no growth of Mo2N", "400 to 425 °C": "self-limited growth, off the film's composition, with solid C favoured", "450 to 650 °C": "self-limited growth, off the film's composition"}, "°C": [100, 150, 200, 250, 300, 350, 400], "Mo in a cycle": [0, 0, 0, 0, 0.0051, 0.0066, 0.18], "N in a cycle": [0, 0, 0, 0, 0.0051, 0.0066, 0.18], "Mo from the precursor alone, with no sink for its carbon": [0, 0, 0, 0, 0, 0.027, 0], "Mo from the precursor alone, if its residues can form solids, and its carbon graphite, with no barrier": [0, 0, 0, 0, 0, 0, 0.018], "still_changing_in_the_last_cycle": "75 °C", "C left in broken ligands by its first dose": [8.2, 8.3, 8.3, 8.3, 8.0, 6.3, 6.2], "at_375_°C_where_the_cycles_give_no_growth": {"left_on_each_nm2": {"N*": 11, "Mo((CH3)3CN)N*": 1.8, "C*": 0.79, "CH2CC*": 0.21}, "most_limiting_step": "Mo((CH3)3CN)N* → MoN* + (CH3)3CN*, in the dose and purge of H2. Its barrier on the bare face is 0.97 eV. Made ten times faster both ways, it raises the growth a few cycles later from 0.062 to 0.13, the most of 40 tried that pile up no residue. Over the last 20 of 200 more cycles the mean growth is 0.13 with that haste, and 0.061 without."}}, "optB88-vdW": {"outcomes": {"50 °C": "no growth of Mo2N, with solid MoC favoured", "75 to 100 °C": "no growth of Mo2N, with solid C favoured", "125 to 150 °C": "no growth of Mo2N", "175 to 200 °C": "no growth of Mo2N, with solid C favoured", "225 to 250 °C": "no growth of Mo2N", "275 to 375 °C": "no growth of Mo2N, with solid C favoured", "400 to 475 °C": "self-limited growth, off the film's composition, with solid C favoured", "500 to 625 °C": "self-limited growth, off the film's composition", "650 °C": "self-limited growth, off the film's composition; a dose converts or removes nearly all of the main solid within reach, so the amounts may depend on that assumed depth"}, "°C": [100, 150, 200, 250, 300, 350, 400], "Mo in a cycle": [0, 0, 0, 0, 0, 0.022, 0.16], "N in a cycle": [0, 0, 0, 0, 0, 0.022, 0.16], "Mo from the precursor alone, with no sink for its carbon": [0, 0, 0, 0, 0.015, 0, 0], "Mo from the precursor alone, if its residues can form solids, and its carbon graphite, with no barrier": [0, 0, 0, 0, 0, 0.007, 0.084], "C left in broken ligands by its first dose": [8.1, 8.1, 8.1, 7.9, 6.3, 5.2, 5.5], "at_375_°C_where_the_cycles_give_no_growth": {"left_on_each_nm2": {"N*": 11, "C*": 3.8, "Mo((CH3)3CN)N*": 0.63, "CN*": 0.079}, "most_limiting_step": "2 N* → N2*, in the dose and purge of NH3. Its barrier on the bare face is 2.56 eV. Made ten times faster both ways, it raises the growth a few cycles later from 0.067 to 0.22, the most of 32 tried that pile up no residue. Over the last 20 of 200 more cycles the mean growth is 0.17 with that haste, and 0.067 without."}}, "RPBE": {"outcomes": {"50 to 650 °C": "no growth of Mo2N"}, "°C": [100, 150, 200, 250, 300, 350, 400], "Mo in a cycle": [0, 0, 0, 0, 0, 0, 0], "N in a cycle": [0, 0, 0, 0.0053, 0.017, 0.0088, 0], "Mo from the precursor alone, with no sink for its carbon": [0, 0, 0, 0, 0, 0, 0], "Mo from the precursor alone, if its residues can form solids, and its carbon graphite, with no barrier": [0, 0, 0, 0, 0, 0, 0], "still_changing_in_the_last_cycle": "350 °C", "C left in broken ligands by its first dose": [0.15, 0.044, 0.017, 0.0078, 0, 0, 0], "at_400_°C_where_the_cycles_give_no_growth": {"left_on_each_nm2": {"N*": 5.8}, "most_limiting_step": "Mo((CH3)3CN)2(N(CH3)2)2* → Mo((CH3)3CN)2(N(CH3)2)* + N(CH3)2*, in the dose and purge of Mo((CH3)3CN)2(N(CH3)2)2. Its barrier on the bare face is 0.58 eV. Made ten times faster both ways, it raises the growth a few cycles later from 0.0002 to 0.002, the most of 29 tried that pile up no residue. Over the last 20 of 200 more cycles the mean growth is 0.0012 with that haste, and 0.00019 without."}}, "rev-vdW-DF2, if every adsorbate crowds every other": {"50 to 100 °C": "no growth of Mo2N, with solid MoC favoured", "125 °C": "no growth of Mo2N, with solid C favoured", "150 to 175 °C": "no growth of Mo2N, with solid MoC favoured", "200 to 250 °C": "no growth of Mo2N, with solid C favoured", "275 to 525 °C": "no growth of Mo2N", "550 to 575 °C": "no growth of Mo2N, with solid C favoured", "600 °C": "no growth of Mo2N, with solid MoC favoured", "625 °C": "self-limited growth, off the film's composition, with solid MoC favoured", "650 °C": "self-limited growth, off the film's composition, with solid C favoured"}}, "one_simulated_cycle": {"about": "Cycle 74 of rev-vdW-DF2's simulation at 400 °C, on each nm². Only the largest amounts are given.", "doses": [{"dose": "Mo((CH3)3CN)2(N(CH3)2)2", "gases_given_off_less_taken_up": {"H2(g)": 1.4, "HCN(g)": 1.0, "CH3C(CH2)CH3(g)": 0.37, "Mo((CH3)3CN)2(N(CH3)2)2(g)": -0.29, "N2(g)": 0.039}, "left_after_its_purge": {"N*": 11, "C*": 4.9, "Mo((CH3)3CN)N*": 0.24}, "change_in_solids": {"MoN(s)": 0.083}}, {"dose": "H2", "gases_given_off_less_taken_up": {"CH3C(CH2)CH3(g)": 0.17, "H2(g)": -0.093, "HCN(g)": 0.074, "NH3(g)": 0.04, "CH4(g)": 0.04, "N2(g)": 0.034}, "left_after_its_purge": {"N*": 11, "C*": 4.8, "Mo((CH3)3CN)N*": 0.073}, "change_in_solids": {"MoN(s)": 0.17}}, {"dose": "NH3", "gases_given_off_less_taken_up": {"H2(g)": 0.83, "NH3(g)": -0.55, "N2(g)": 0.058, "CH3C(CH2)CH3(g)": 0.03, "HCN(g)": 0.018}, "left_after_its_purge": {"N*": 11, "C*": 4.3, "CN*": 0.44}, "change_in_solids": {"MoN(s)": 0.03}}]}, "simulated_window_up_to_400_°C": {"rev-vdW-DF2": "none", "r²SCAN+rVV10": "none", "optB88-vdW": "none", "RPBE": "none", "agreement": "No functional has one.", "rev-vdW-DF2, if every adsorbate crowds every other": "none", "rev-vdW-DF2, if the steps whose tops weren't found have no barrier": "none", "self-limited growth, without the window's other conditions": {"rev-vdW-DF2": "400 °C", "r²SCAN+rVV10": "400 °C", "optB88-vdW": "400 °C", "RPBE": "none"}}}